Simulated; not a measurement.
{"formula": "CsAg2TiCl8", "space_group": "P-1", "property": "band gap", "method": {"name": "HSE06, without phonons or spin–orbit coupling", "program": "dft", "known_error": "We have no test on such magnets, and in our tests on 44 magnetic insulators of 3d metals HSE06 missed the measured gap by 0.7 eV on average."}, "notes": ["Whether the gap is direct is judged in the zone of the magnetic cell, which is twice as large as the crystal's primitive cell and folds its bands.", "The remaining notes are on the crystal's structure and ground state.", "r²SCAN+rVV10 can choose the wrong magnetic order, or give one to a crystal that really has none."], "structure": {"cell": {"a": 6.276, "b": 6.685, "c": 8.035, "alpha": 74.76, "beta": 84.64, "gamma": 90.33}, "sites": [["Cs", "1a", 0, 0, 0], ["Ag", "2i", 0.4412, 0.4917, 0.2107], ["Ti", "1g", 0, 0.5, 0.5], ["Cl", "2i", 0.0987, 0.5192, 0.7715], ["Cl", "2i", 0.274, 0.7479, 0.365], ["Cl", "2i", 0.2343, 0.2303, 0.4991], ["Cl", "2i", 0.4911, 0.2133, 0.0657]], "relaxed_in": "r²SCAN+rVV10", "starting_structure": "a calculated one from the Alexandria database"}, "values": {"band_gap_eV": 0.57, "gap_type": "direct", "least_direct_gap_eV": 0.57, "sizes_of_the_largest_moments_within_atomic_spheres_μB": {"Ag": 0.2, "Cl": 0.17}}, "ground_state": {"method": "r²SCAN+rVV10", "program": "dft", "energy_above_hull_meV_per_atom": 64, "band_gap_eV": 0.12, "magnetic_order": "antiferromagnetic"}, "run_times": {"this_property": ["HSE06 single point with band energies, 2 runs (24 atoms, 18 k-points, bands at 7 k-points, spin-polarised): 62 to 94 s each on 32 vCPUs (Intel Xeon).", "PBEsol+U single point (24 atoms, 4 k-points, spin-polarised): 18 s on 4 vCPUs (Intel Xeon).", "HSE06 single point (24 atoms, 18 k-points, spin-polarised): 53 s on 32 vCPUs (Intel Xeon).", "Together these used 1.9 vCPU-hours."]}}